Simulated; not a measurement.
{"formula": "KLaP2S6", "space_group": "P2_1/c", "property": "relaxed structure and formation energy", "method": {"name": "r²SCAN", "program": "dft", "known_error": "On compounds other than oxides and halides in our tests, it missed measured formation enthalpies by 0.06 eV per atom and volumes by 1.6% on average. Its competing phases and elements may have used one too. Put on one zero, their energies agreed within 0.13 meV per atom in nine of ten, but about one magnetic run in fifty ended in another state."}, "notes": ["A learned potential took the relaxation's first steps, and DFT finished it. No distortion of lower symmetry was looked for, except any that an order of spins or orbitals brings, so the crystal may be unstable against one.", "The hull is built from a list of measured and predicted phases of these elements, in the same method. Most of those were relaxed by a learned potential and then loosely by DFT, which in a few left the potential's cell as it was.", "A label such as P1 counts that element's sites, in the structure's order.", "Our list of phases has no other structure of this formula, so none was compared.", "The gap in r²SCAN is typically 20 to 30% too narrow, by our tests."], "values": {"formation_energy_eV_per_atom": -1.202, "energy_above_hull_meV_per_atom": 0, "cohesive_energy_eV_per_atom": 4.13, "band_gap_eV": 3.14, "gap_is_direct": false, "least_direct_gap_eV": 3.18, "density_g_per_cm3": 2.89, "volume_Å3_per_atom": 24.81, "magnetic_order": "none", "dimensions_of_bonding": 3, "is_polar": false, "nearest_neighbours_Å": {"P–S": 2.0, "La–S": 3.02, "K–S": 3.25}, "neighbours": {"K": "8 S at 3.25 to 3.65 Å [3 more S at 4.34 to 4.42 Å]", "La": "9 S at 3.02 to 3.24 Å", "P1 and P2": "3 S at 2.00 to 2.04 Å and 1 P at 2.23 Å", "S1, S2 and S3": "1 P at 2.00 to 2.02 Å, 1 La at 3.02 to 3.24 Å and 2 K at 3.26 to 3.39 Å", "S4": "1 P at 2.03 Å, 2 La at 3.02 and 3.22 Å and 1 K at 3.25 Å", "S5": "1 P at 2.03 Å, 2 La at 3.08 and 3.15 Å and 1 K at 3.65 Å", "S6": "1 P at 2.04 Å and 2 La at 3.02 and 3.12 Å"}, "shortest_distances_of_other_pairs_Å": {"La–P": 3.59, "K–P": 3.87}, "lowest_mixture_of_other_formulas": [{"formula": "K2LaP2S7", "space_group": "P2_1/c", "share_of_atoms": 0.4, "formation_energy_eV_per_atom": -1.252, "structure_is_from": "the Materials Project"}, {"formula": "KLaP2S7", "space_group": "P2_1/c", "share_of_atoms": 0.367, "formation_energy_eV_per_atom": -1.111, "structure_is_by_analogy": true}, {"formula": "LaPS4", "space_group": "I4_1/acd", "share_of_atoms": 0.2, "formation_energy_eV_per_atom": -1.33, "structure_is_from": "the Materials Project"}, {"formula": "P", "share_of_atoms": 0.033}], "energy_above_that_mixture_meV_per_atom": -28}, "measured": ["Measured at 169 K: a = 11.963 Å, b = 7.525 Å, c = 11.389 Å and β = 109.88° (Evenson and Dorhout, Inorganic Chemistry, 2001; COD 4319721). The relaxed volume is 2.9% larger. In the measured cell, the relaxed fractional coordinates put every atom within 0.07 Å of its measured place.", "Measured: volume 24.10 Å³/atom (169 K, diffraction)."], "structure": {"cell": {"a": 12.103, "b": 7.608, "c": 11.451, "beta": 109.74}, "sites": [["K", "4e", 0.1293, 0.0949, 0.3736], ["La", "4e", 0.3505, 0.607, 0.5965], ["P", "4e", 0.2097, 0.6179, 0.2658], ["P", "4e", 0.3286, 0.1, 0.754], ["S", "4e", 0.1145, 0.5239, 0.3645], ["S", "4e", 0.1297, 0.7011, 0.0904], ["S", "4e", 0.2255, 0.2147, 0.1443], ["S", "4e", 0.323, 0.6932, 0.8604], ["S", "4e", 0.4099, 0.1833, 0.931], ["S", "4e", 0.4452, 0.5171, 0.1846]], "relaxed_in": "r²SCAN", "before_relaxation": {"source": "a measured one from the Crystallography Open Database", "space_group": "P2_1/c", "cell": {"a": 11.963, "b": 7.525, "c": 11.389, "beta": 109.88}, "sites": [["K", "4e", 0.1291, 0.0921, 0.3744], ["La", "4e", 0.3495, 0.606, 0.5963], ["P", "4e", 0.2079, 0.6184, 0.2659], ["P", "4e", 0.3258, 0.1015, 0.753], ["S", "4e", 0.1125, 0.5233, 0.3659], ["S", "4e", 0.1262, 0.7032, 0.0896], ["S", "4e", 0.2199, 0.2131, 0.143], ["S", "4e", 0.3235, 0.6927, 0.8604], ["S", "4e", 0.409, 0.1867, 0.9311], ["S", "4e", 0.4439, 0.5152, 0.1828]]}}, "notes_on_the_results": {"notes": ["Through its 9 S, La shares edges with 1 La and 3 P, and corners with 4 La and 3 P. Through its 3 S, P1 shares edges with 2 La. Through its 3 S, P2 shares an edge with 1 La, and corners with 3 La. That count leaves out K.", "The formation energy is relative to bcc K, double hcp La, black P (measured enthalpies usually start from red P or else from white P, which lies higher) and orthorhombic S₈.", "The relaxed crystal is itself among the listed phases, one from the Materials Project, and the Materials Project or the COD lists a sample in its space group.", "No moments survive from a start with parallel spins.", "The band gap is indirect, from a point near k = (0.23, 0.35, −0.38) to a point near k = (0.02, 0.14, 0). At their nearest, the two edges' k-points lie 0.27 Å⁻¹ apart. The least direct gap lies at a point near k = (0, 0.09, 0). Here k is in the reciprocal axes of the conventional cell."]}, "run_times": {"relaxation_and_ground_state": ["The learned potential PET-MAD, first guess at the structure, which DFT may not use (40 atoms): 13 s on 4 vCPUs (Intel Xeon).", "r²SCAN single point, 2 runs (40 atoms): 19 s (12 k-points, spin-polarised) and 24 s (48 k-points) on 16 vCPUs (AMD EPYC).", "r²SCAN relaxation (40 atoms, 12 k-points, 6 steps): 18 s on 16 vCPUs (AMD EPYC).", "r²SCAN single point with band energies, 3 runs (40 atoms, 12 k-points): from 27 s (bands at 46 k-points) to 46 s (bands at 57 k-points) on 16 vCPUs (AMD EPYC), summing to 1.8 min.", "Together these used 45 vCPU-minutes."]}}